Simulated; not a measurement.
{"formula": "Ba2FeReO6", "space_group": "I4/mmm", "property": "optical response and colour of a metal", "method": {"name": "r²SCAN+U (U = 2.5 eV on Fe)", "program": "dft", "known_error": "In our tests on 21 metals, its reflectance near 633 nm missed the measured one by 4 percentage points in the median, but by 19 to 28 in copper, TiN and AuAl₂, and in an earlier test by 38 in VN."}, "notes": ["The spectrum is that of independent particles, without local fields or spin–orbit coupling. The free electrons' damping isn't calculated, but taken as 0.1 eV. The transitions between bands are smeared by 0.1 eV, and their lifetimes, which would smooth peaks and dips, are left out.", "A reflectance is a flat surface's at normal incidence, and the colour is that of its mirror reflection in daylight. They and ε are means over polarisations. The film is free-standing and has that mean ε, and the sunlight is AM1.5G. The sphere is far smaller than the wavelength, and a value for a range is a mean over photon energy. The dip is the lowest clear local minimum from 390 to 750 nm, and its place is only rough.", "These are the figures of the magnetic order that is given, and can change much with that order. The plasma energy and colour can be far off if the moments are false.", "The lowest plasmon is taken as the first energy at which ε₁ rises through zero with an ε₂ under 2, or under 5 if that zero is sharp. The strongest peak of energy loss can lie far higher.", "The remaining notes are on the crystal's structure and ground state.", "A non-collinear magnetic order, of which none was calculated, may be lower.", "The magnetic orders were compared without spin–orbit coupling, which is strong on Re, and can change which is lowest.", "r²SCAN+U can choose the wrong magnetic order, or give one to a crystal that really has none.", "With a U, an order of the d orbitals can distort a crystal far more than it really does."], "caution": "The crystal's structure or ground state is in some doubt; see the notes after the results.", "structure": {"cell": {"a": 5.789, "c": 8}, "sites": [["Ba", "4d", 0, 0.5, 0.25], ["Fe", "2a", 0, 0, 0], ["Re", "2b", 0, 0, 0.5], ["O", "4e", 0, 0, 0.2563], ["O", "8h", 0.2664, 0.2664, 0]], "relaxed_in": "r²SCAN+U (U = 2.5 eV on Fe)", "starting_structure": "a calculated one from the Materials Project"}, "values": {"unscreened_plasma_energy_of_free_electrons_eV": 1.7, "least_unscreened_plasma_energy_over_polarisations_eV": 1.5, "polarisation_of_plasmon_and_onset": "along c", "lowest_plasmon_eV": 0.97, "interband_onset_eV": null, "width_of_clear_window_above_plasmon_eV": 1.39, "reflectance_percent": {"450 nm": 17, "550 nm": 16, "633 nm": 11, "650 nm": 10}, "permittivity_at_633_nm": {"ε1": 4.0, "ε2": 0.28}, "dip_in_reflectance": {"wavelength_nm": 740, "reflectance_percent": 8}, "interband_ε2": {"0.5 eV": 0.75, "0.75 eV": 0.33, "1 eV": 1.3, "1.25 eV": 7.2, "1.5 eV": 1.7, "2 eV": 0.2, "3 eV": 1.1, "5 eV": 2.4}, "colour_CIELAB": {"L*": 46, "a*": -8, "b*": -5, "C*": 9}, "sunlight_absorbed_by_an_opaque_piece_percent": 80, "daylight_through_a_10_nm_film_percent": 91, "width_of_hyperbolic_range_eV": 0.27, "absorption_of_a_small_sphere_in_water_um2_per_um3": {"400 to 700 nm": 2.8, "700 to 1350 nm": 7.0}, "mean_interband_ε2_from_800_to_2500_nm": 2.5}, "ground_state": {"method": "r²SCAN+U", "program": "dft", "energy_above_hull_meV_per_atom": 0, "magnetic_order": "ferrimagnetic"}, "notes_on_the_results": {"notes": ["The free electrons' plasma energy is 1.70 eV (1.5 across c and 2.0 along c). The plasmon is given for light polarised along c, where the crystal conducts best. With the transitions between bands, the lowest plasmon lies at 0.97 eV, where that polarisation's ε₁ rises through zero and ε₂, with the free electrons' part, is 0.62. By axis, the lowest plasmons are: 0.59 eV across c and 0.97 eV along c.", "Up to 8 eV, the mean ε₂ of the transitions between bands has local peaks of 7.9 at 1.2 eV, 1.6 at 2.6 eV and 7.1 at 4.6 eV. For light polarised along c, the ε₂ of the transitions between bands is already over 1 at 0.3 eV, the lowest energy that is looked at, so no onset is given. But it falls under 1 higher up. Counting only energies below 5 eV, it stays there longest from 0.35 eV, and that stretch ends at 2.36 eV. It stays under 1 from the plasmon up to 2.36 eV, which is a clear window of 1.39 eV.", "At 633 nm, depending on the polarisation, it reflects 10% across c and 14% along c, a contrast of 4 points.", "Between 0.5 and 5 eV, a small sphere of it in water absorbs with its most prominent peak at 4.88 eV, where its cross-section for each volume is 72 μm² per μm³ and ε is −0.61 + 4.2i for the polarisation that absorbs most. The sphere's plasmon needs ε₁ near −3.5 and a small ε₂.", "From 0.64 eV to 0.91 eV the crystal is hyperbolic: ε₁ is negative for one polarisation and positive for another, and in both larger in size than ε₂. The loss matters least at 0.72 eV, where ε is 3.3 + 0.95i across c and −4.4 + 1.4i along c. Its lower end is set by the positive ε₁, and just beyond it ε is 1.2 + 1.4i across c. Its upper end is set by the negative ε₁, and just beyond it ε is −0.62 + 0.71i along c.", "The remaining notes are on the crystal's structure and ground state.", "The crystal's relaxation began in space group Fm-3m with 10 atoms in the primitive cell, and didn't keep that symmetry.", "The crystal comes out as a metal with its U, which suits insulators: a U favours moments, and an order of charges or orbitals that would open a gap can be missed.", "Spin–orbit coupling takes the ground state's density of states at the Fermi level from 0.28 to 0.20 per eV per atom."]}, "run_times": {"this_property": ["r²SCAN+U single point with independent-particle optics (10 atoms, 720 k-points, 63 empty bands, spin-polarised): 34 min on 16 vCPUs (AMD EPYC)."]}}